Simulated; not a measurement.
{"formula": "Ca5MnPb3", "space_group": "P6_3/mcm", "property": "relaxed structure and formation energy", "method": {"name": "r²SCAN", "program": "our DFT code", "known_error": "On magnetic metals in our tests, it missed measured formation enthalpies by 0.08 eV per atom and volumes by 2% on average. Its competing phases and elements may have used any of our builds. Put on one zero, their energies agreed within 0.13 meV per atom in nine of ten, but about one magnetic run in fifty ended in another state."}, "notes": ["A learned potential took the relaxation's first steps, and DFT finished it. No distortion of lower symmetry was looked for, except any that an order of spins or orbitals brings, so the crystal may be unstable against one.", "The values with spin–orbit coupling rest on a further run, with no atom moved and the spins started along c. All the others leave it out. In our tests on six compounds, our DFT code and VASP differed by 0.01 eV per atom on average in the coupling's effect on the formation energy.", "The hull is built from a list of measured and predicted phases of these elements, in the same method. Most of those were relaxed by a learned potential and then loosely by DFT, which in a few left the potential's cell as it was.", "In our tests the cohesive energies of 22 transition metals missed by 0.4 eV per atom on average, and a compound carries its elements' errors in proportion.", "Without spin–orbit coupling, which lowers free atoms of Tl, Pb, Bi and Po, the cohesive energy is too high.", "The states at the Fermi level are averaged over about 0.1 eV.", "A label such as Ca1 counts that element's sites, in the structure's order.", "The formation energy is relative to fcc Ca, antiferromagnetic δ-Mn (lower in r²SCAN than its usual form) and fcc Pb.", "Our list of phases has no other structure of this formula, so none was compared.", "r²SCAN can give a metal moments that are too large, or that the real one lacks, and can choose the wrong order."], "values": {"formation_energy_eV_per_atom": -0.499, "energy_above_hull_meV_per_atom": 125, "cohesive_energy_eV_per_atom": 2.95, "band_gap_eV": 0.0, "states_at_fermi_level_per_eV_per_atom": 0.32, "unenhanced_sommerfeld_coefficient_mJ_per_K2_per_mol_of_atoms": 0.75, "density_g_per_cm3": 5.5, "volume_Å3_per_atom": 29.43, "magnetic_order": "antiferromagnetic", "kind_of_order_is_decided_in_this_method": true, "net_moment_μB_per_formula_unit": 0.0, "formation_energy_with_spin_orbit_eV_per_atom": -0.52, "band_gap_with_spin_orbit_eV": 0.0, "states_at_fermi_level_with_spin_orbit_per_eV_per_atom": 0.29, "dimensions_of_bonding": 3, "is_polar": false, "nearest_neighbours_Å": {"Ca–Pb": 3.12, "Ca–Mn": 3.31, "Ca–Ca": 3.46}, "neighbours": {"Ca1": "8 Ca (2 at 3.46 and 6 at 3.73 Å) and 6 Pb at 3.49 Å", "Ca2": "5 Pb (2 at 3.12, 1 at 3.23 and 2 at 3.50 Å), 2 Mn at 3.31 Å and 4 Ca at 3.73 Å", "Mn": "6 Ca at 3.31 Å and 2 Mn at 3.46 Å", "Pb": "9 Ca at 3.12 to 3.50 Å"}, "shortest_distances_of_other_pairs_Å": {"Mn–Pb": 3.77}, "lowest_mixture_of_other_formulas": [{"formula": "Ca2Pb", "space_group": "Pnma", "share_of_atoms": 0.667, "formation_energy_eV_per_atom": -0.717, "structure_is_from": "the Materials Project"}, {"formula": "CaPb", "space_group": "P4/mmm", "share_of_atoms": 0.222, "formation_energy_eV_per_atom": -0.656, "structure_is_from": "the Materials Project"}, {"formula": "Mn", "share_of_atoms": 0.111}], "energy_above_that_mixture_meV_per_atom": 125}, "measured": ["Measured: band gap 0 eV (metallic, no gap)."], "structure": {"cell": {"a": 9.403, "c": 6.919}, "sites": [["Ca", "4d", "1/3", "2/3", 0], ["Ca", "6g", 0.3001, 0, 0.25], ["Mn", "2b", 0, 0, 0], ["Pb", "6g", 0.6441, 0, 0.25]], "relaxed_in": "r²SCAN", "before_relaxation": {"source": "a calculated one from the Materials Project", "space_group": "P6_3/mcm", "cell": {"a": 9.518, "c": 6.923}, "sites": [["Ca", "4d", "1/3", "2/3", 0], ["Ca", "6g", 0.2923, 0, 0.25], ["Mn", "2b", 0, 0, 0], ["Pb", "6g", 0.6375, 0, 0.25]]}}, "notes_on_the_results": {"notes": ["The relaxed crystal is itself among the listed phases, one from the Materials Project, and the Materials Project or the COD lists a sample in its space group."]}, "run_times": {"relaxation_and_ground_state": ["Our DFT code, r²SCAN single point (18 atoms, 36 k-points, spin-polarised): 31 s on 4 vCPUs (AMD EPYC).", "Our DFT code, r²SCAN single point, 9 runs (spin-polarised): from 15 s (18 atoms, 150 k-points, light settings) to 57 s (36 atoms, 108 k-points, light settings) on 16 vCPUs (AMD EPYC), summing to 4.2 min.", "Our DFT code, r²SCAN relaxation (18 atoms, 96 k-points, spin-polarised, 6 steps): 19 s on 16 vCPUs (AMD EPYC).", "Our DFT code, r²SCAN single point with band energies (18 atoms, 189 k-points, bands at 78 k-points, spin-polarised): 50 s on 16 vCPUs (AMD EPYC).", "Our DFT code, r²SCAN single point with density of states (18 atoms, 45 k-points, 360-point k-mesh for the density of states, spin-polarised): 30 s on 16 vCPUs (AMD EPYC).", "Our DFT code, r²SCAN+SOC single point with density of states (18 atoms, 45 k-points, 360-point k-mesh for the density of states): 55 s on 16 vCPUs (AMD EPYC).", "Together these used 1.8 vCPU-hours."]}}